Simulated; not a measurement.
{"formula": "SrPdF5", "space_group": "C2/c", "property": "a calculation that gave no result", "of": {"calculation": "magnetocrystalline anisotropy", "settings": {"functional": "r2SCAN", "self-consistent": false}}, "method": {"name": "magnetocrystalline anisotropy, for the crystal as relaxed in r²SCAN", "program": "dft"}, "notes": ["The remaining notes are on the crystal's structure and ground state.", "r²SCAN can choose the wrong magnetic order, or give one to a crystal that really has none."], "caution": "The crystal's structure or ground state is in some doubt; see the notes after the results.", "structure": {"cell": {"a": 9.561, "b": 6.575, "c": 8.405, "beta": 116.18}, "sites": [["Sr", "4e", 0, 0.4534, 0.25], ["Pd", "4a", 0, 0, 0], ["F", "4e", 0, 0.0707, 0.25], ["F", "8f", 0.0079, 0.2987, 0.9771], ["F", "8f", 0.2248, 0.0136, 0.6141]], "relaxed_in": "r²SCAN", "starting_structure": "a calculated one from the Alexandria database"}, "ground_state": {"method": "r²SCAN", "program": "dft", "energy_above_hull_meV_per_atom": 27, "magnetic_order": "antiferromagnetic"}, "notes_on_the_results": {"notes": ["The anisotropy is not settled, since second variation couldn't be solved, and self-consistent runs alone aren't made for an order of so low a symmetry. The finest k-mesh has 48 points, with a smearing of 0.05 eV.", "The remaining notes are on the crystal's structure and ground state.", "Without a U, the gap in r²SCAN of a compound with moments on an open d shell can be several times too narrow."]}, "run_times": {"this_calculation": ["r²SCAN single point with force-theorem magnetic anisotropy, stopped by an error (14 atoms, 48 k-points, spin-polarised): 41 s on 16 vCPUs (AMD EPYC).", "r²SCAN single point (14 atoms, 48 k-points, spin-polarised): 16 s on 16 vCPUs (AMD EPYC).", "pymatgen, Ewald sums of magnetic dipoles: 1 s on 4 vCPUs (Intel Xeon).", "Together these used 15 vCPU-minutes."]}}